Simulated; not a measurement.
{"material": "P2₁ HfZrO₄(10-2) on Fm-3m CoSi₂(110)", "what": "A dielectric film's permittivity, and the inverse capacitance of its ideal interface, calculated in r²SCAN+rVV10", "check_against_measurements": "The interface capacitance from this method failed its check against measurements, so it is only an ideal, abrupt interface's and shouldn't be taken for a real device's. On six measured capacitors it did worse than guessing, being about 60 m²/F too low for two of amorphous Al₂O₃, for which sapphire stood in, and from 7 too low to 9 too high for the others. The permittivities were far better than guessing, but also missed the bars that were set beforehand: the static one through a few crystals with soft modes, and the electronic one narrowly.", "cell": {"method": "Both lattices are from r²SCAN+rVV10 in VASP, and the electrode is strained to fit the film. This is the pair's smallest fit, whose faces needn't be those that would grow. The learned potential PET-MAD, with D3's dispersion, relaxed 32 placings and chose the endings and how the two lie. r²SCAN+rVV10 in our DFT code then relaxed the stack to 0.01 eV/Å, within any symmetry that it nearly had, and with the electrode's last 3 Å held where that potential left it. The DFT runs have no spin. It wasn't searched for unstable modes, and nothing tests whether the two would react.", "film": {"bulk_lattice_lengths_A": [5.039, 5.06, 5.247], "atoms": 120, "thickness_between_outer_atoms_A": 23.1, "plane_at_the_interface_before_relaxing": "2 O and 1 Zr and 1 Hf"}, "electrode": {"bulk_lattice_lengths_A": [5.308, 5.308, 5.308], "atoms": 54, "thickness_between_outer_atoms_A": 9.8, "plane_at_the_interface_before_relaxing": "3 Co and 6 Si", "strain_in_the_plane": "+0.9% and −4.7%"}, "shortest_distance_across": "1.73 Å, from the electrode's Si to the film's O"}, "warnings": ["The film is one ordered cell that stands in for an alloy, and its face is named on that cell's axes."], "definitions": "The permittivity is along the film's normal. For a film of thickness t, 1/C per area is t/(ε ε₀) plus this one interface's inverse capacitance, and a capacitor's other interface adds its own. t counts from where the film would begin if all its atoms had the density of its middle, and each Å by which that plane is moved into the film adds 11.29/ε m²/F. A negative value only means that the film acts thinner than t. The added oxide thickness is the same quantity in Å of SiO₂. The electrode's imperfect screening is included. A small part of that, the Fermi level's rise within its bands, was worked out from its levels outside the program. Here t counts from 1.37 Å above the electrode's highest atom. Our DFT code's own output counts t from the input's dielectric_boundary, midway between the two sides, and lacks that small part, so it prints another value.", "with_relaxed_ions": {"method": "r²SCAN+rVV10, on 5×3 k-points with 0.15 eV of Gaussian smearing. A charged sheet over the film draws in 3×10¹² electrons per cm², and the values come from a straight line through the potential's change in the film. The ions relax in its field, at 0 K, with the film free along its normal and in shear but clamped in its plane. Constant forces cancel those that the first relaxation left.", "program": "Our DFT code (PAW, 500 eV)", "known_error": "The permittivity was a median of 4% from measurements at room temperature, on 39 crystals, but four of the five measured above 30 came out 18 to 110% too high. The inverse capacitance failed its check, and in trials on about 40 stacks a thicker film, a tighter relaxation or an electrode's finer k-mesh moved it by up to 0.8 m²/F, but for one that then fell into another structure.", "errors_from_the_lines_bend_and_any_leak_alone": {"permittivity": 0.1, "inverse_capacitance_m2_per_F": 0.05}, "static_permittivity": 20.8, "inverse_interface_capacitance_m2_per_F": 0.7, "added_oxide_thickness_A": 0.3}, "with_frozen_ions": {"method": "r²SCAN+rVV10, on 5×3 k-points with 0.15 eV of Gaussian smearing. A charged sheet over the film draws in 3×10¹² electrons per cm², and the values come from a straight line through the potential's change in the film. The ions are frozen.", "program": "Our DFT code (PAW, 500 eV)", "known_error": "The permittivity was 5% too high on average, against 36 measured crystals. This inverse capacitance wasn't compared with measurements. A k-mesh twice as fine moved it by up to 0.3 m²/F on ten electrodes. VASP repeated it within 0.5 on five of the six stacks that had a value in both codes.", "errors_from_the_lines_bend_and_any_leak_alone": {"permittivity": 0.003, "inverse_capacitance_m2_per_F": 0.02}, "electronic_permittivity": 4.85, "inverse_interface_capacitance_m2_per_F": 1.6, "added_oxide_thickness_A": 0.5}, "bulk_crystal": {"method": "The dielectric response of the film's bulk crystal in r²SCAN+rVV10, along the film's normal, at 0 K and in a fixed cell", "program": "our DFT code", "known_error": "Against measurements, the electronic value was 5% too high on average (41 crystals). The static one was a median of 5% off (43), but up to 60% too high where a mode is soft, and over three times too high in rutile.", "pressure_at_this_lattice_GPa": 0.3, "static_permittivity": 20.7, "electronic_permittivity": 4.86}, "structure": {"about": "As relaxed above. The first 120 atoms are the film's.", "cell_in_the_plane_A": [[5.06, 0.0], [0.0, 11.362]], "symbols": "Hf O Zr O O O O O O Zr O Hf Hf O Zr O O O O O O Zr O Hf Hf O Zr O O O O O O Zr O Hf Hf O Zr O O O O O O Zr O Hf Hf O Zr O O O O O O Zr O Hf Hf O Zr O O O O O O Zr O Hf Hf O Zr O O O O O O Zr O Hf Hf O Zr O O O O O O Zr O Hf Hf O Zr O O O O O O Zr O Hf Hf O Zr O O O O O O Zr O Hf Co Si Si Co Si Si Co Si Si Co Si Si Co Si Si Co Si Si Co Si Si Co Si Si Co Si Si Co Si Si Co Si Si Co Si Si Co Si Si Co Si Si Co Si Si Co Si Si Co Si Si Co Si Si", "positions_A": "0.48 9.62 39.41; 1.60 8.27 40.23; 2.41 4.01 39.63; 1.39 2.46 40.28; 1.19 5.60 39.47; 3.67 5.75 39.30; 1.64 11.23 39.28; 4.19 11.30 39.19; 4.16 3.28 38.89; 0.31 1.56 38.84; 4.09 8.52 38.53; 2.41 7.21 38.73; 4.97 5.09 37.88; 1.61 3.70 37.79; 2.77 10.97 37.59; 1.54 9.10 37.73; 1.42 1.21 37.14; 3.93 1.31 36.93; 1.20 6.58 37.06; 3.72 6.64 36.86; 4.43 10.22 36.52; 4.98 8.27 36.50; 4.31 3.99 36.24; 2.61 2.78 36.20; 0.11 0.52 35.43; 1.90 10.76 35.51; 2.51 6.39 35.17; 1.83 4.48 35.17; 1.27 8.10 34.88; 3.79 8.19 34.67; 1.32 2.07 34.67; 3.84 2.18 34.49; 4.37 5.79 34.24; 5.07 3.88 34.23; 4.38 10.82 33.90; 2.55 9.71 33.92; 5.07 7.47 33.12; 1.82 6.33 33.13; 2.55 1.94 32.82; 1.86 11.38 32.82; 1.28 3.65 32.52; 3.81 3.74 32.35; 1.29 8.96 32.36; 3.82 9.06 32.19; 4.39 1.31 31.89; 5.08 10.76 31.87; 4.36 6.37 31.58; 2.54 5.23 31.58; 5.08 3.00 30.80; 1.84 1.87 30.79; 2.55 8.82 30.50; 1.85 6.91 30.47; 1.29 10.53 30.19; 3.82 10.62 30.02; 1.28 4.50 30.02; 3.81 4.59 29.86; 4.39 8.21 29.57; 5.07 6.29 29.54; 4.37 1.90 29.25; 2.56 0.76 29.25; 5.08 9.89 28.47; 1.84 8.75 28.47; 2.54 4.36 28.16; 1.86 2.44 28.14; 1.28 6.06 27.85; 3.82 6.16 27.69; 1.29 0.03 27.70; 3.83 0.12 27.53; 4.39 3.75 27.23; 5.08 1.83 27.22; 4.37 8.79 26.92; 2.55 7.65 26.92; 5.08 5.43 26.12; 1.83 4.29 26.13; 2.55 11.26 25.85; 1.86 9.34 25.82; 1.29 1.61 25.54; 3.82 1.70 25.36; 1.29 6.92 25.36; 3.82 7.00 25.19; 4.38 10.64 24.90; 5.08 8.72 24.90; 4.35 4.34 24.56; 2.55 3.19 24.58; 5.09 0.97 23.81; 1.83 11.19 23.84; 2.54 6.78 23.48; 1.84 4.87 23.47; 1.30 8.46 23.22; 3.84 8.57 23.06; 1.28 2.47 23.04; 3.82 2.55 22.83; 4.34 6.16 22.48; 5.07 4.25 22.53; 4.41 11.28 22.24; 2.61 10.11 22.32; 0.05 7.85 21.48; 1.77 6.67 21.44; 2.53 2.35 21.14; 1.90 0.43 21.22; 1.23 3.95 20.83; 3.79 4.10 20.68; 1.38 9.33 20.81; 3.90 9.46 20.66; 4.17 1.60 19.94; 0.17 11.09 20.22; 4.14 7.10 19.75; 2.54 5.62 19.83; 5.03 3.42 19.05; 1.69 2.17 19.08; 2.78 9.09 18.99; 1.67 7.40 18.77; 1.61 10.71 18.67; 4.12 10.73 18.54; 1.20 4.95 18.49; 3.81 4.99 18.28; 3.96 8.44 17.19; 5.07 6.56 17.85; 4.33 2.33 17.37; 2.89 0.85 18.08; 0.17 5.72 6.00; 1.45 3.83 6.04; 3.95 3.82 6.04; 2.70 3.82 7.96; 3.98 5.72 7.87; 1.43 5.72 7.87; 0.17 5.72 9.77; 1.44 3.82 9.83; 3.97 3.82 9.83; 2.71 3.80 11.73; 3.97 5.72 11.66; 1.46 5.71 11.65; 0.20 5.76 13.50; 1.45 3.87 13.61; 3.98 3.86 13.61; 2.70 3.88 15.45; 4.01 5.69 15.36; 1.40 5.75 15.44; 0.17 9.51 6.00; 1.45 7.61 6.04; 3.95 7.61 6.04; 2.70 7.61 7.96; 3.98 9.50 7.87; 1.43 9.50 7.87; 0.17 9.50 9.83; 1.45 7.62 9.86; 3.96 7.62 9.86; 2.70 7.63 11.80; 3.98 9.52 11.77; 1.41 9.51 11.78; 0.15 9.49 13.76; 1.47 7.62 13.73; 3.95 7.62 13.72; 2.73 7.58 15.71; 4.05 9.59 15.83; 1.55 9.54 15.48; 0.17 1.93 6.00; 1.45 0.04 6.04; 3.95 0.04 6.04; 2.70 0.03 7.96; 3.98 1.93 7.87; 1.43 1.93 7.87; 0.17 1.92 9.82; 1.44 0.03 9.85; 3.96 0.03 9.85; 2.69 0.04 11.77; 3.99 1.92 11.76; 1.42 1.93 11.75; 0.18 1.96 13.73; 1.46 0.04 13.69; 3.99 0.06 13.64; 2.80 0.05 15.56; 4.04 1.99 15.69; 1.60 1.92 15.43"}, "run_times": ["structure search with the learned potential PET-MAD and D3 (174 atoms): 297 s on 16 vCPUs (Intel Xeon).", "r²SCAN+rVV10 relaxation of the stack in our DFT code (174 atoms): 755 s on 32 vCPUs (AMD EPYC).", "r²SCAN+rVV10 gating of the stack with frozen ions in our DFT code (174 atoms): 863 s on 32 vCPUs (AMD EPYC).", "r²SCAN+rVV10 gating of the stack with relaxed ions in our DFT code (174 atoms): 3,115 s on 60 vCPUs (Intel Xeon).", "r²SCAN+rVV10 dielectric response of the bulk crystal in our DFT code (12 atoms): 72 s on 16 vCPUs (AMD EPYC)."]}